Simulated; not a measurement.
{"formula": "SbSe2", "space_group": "C2/m", "property": "electronic permittivity and Born charges", "method": {"name": "HSE06 perturbation theory, with the ions held, on the structure from r²SCAN+rVV10", "program": "dft", "known_error": "In our tests of HSE06 on 19 crystals without moments, the electronic permittivity was typically 2% from the measured one, and at worst 35% too low."}, "notes": ["Those differ slightly, which adds to the error of any difference between the runs, and can by itself fail a check.", "The indices and the reflectance, at normal incidence, hold well below the gap and above the vibrations, and the polarisability is by Clausius and Mossotti's relation. A single permittivity is a mean over directions, and the single index and the reflectance follow from the mean electronic permittivity. The principal indices are listed lowest first, and the birefringence is their spread.", "Tensors have x along a and y in the plane of a and b, and a Born tensor is that of the atom at its site's listed position, with a row for each direction of the field. An element's sites are numbered in the structure's order.", "The structure's stability wasn't tested in HSE06.", "The values leave out spin–orbit coupling.", "The remaining notes are on the crystal's structure and ground state.", "Without spin–orbit coupling, a narrow gap in r²SCAN+rVV10 of a compound of Sb, Te, Hg or Tl can be too wide as well as too narrow."], "caution": "Some of these results are doubtful; see the notes after them.", "structure": {"cell": {"a": 16.319, "b": 4.06, "c": 12.188, "beta": 125.35}, "sites": [["Sb", "4i", 0.1191, 0, 0.4163], ["Sb", "4i", 0.1879, 0, 0.076], ["Se", "4i", 0.1635, 0, 0.8455], ["Se", "4i", 0.2913, 0, 0.6509], ["Se", "4i", 0.4119, 0, 0.4441], ["Se", "4i", 0.4672, 0, 0.0652]], "relaxed_in": "r²SCAN+rVV10", "starting_structure": "a calculated one from the Alexandria database"}, "values": {"electronic_permittivity": 13.3, "refractive_index": 3.65, "principal_refractive_indices": [2.896, 3.867, 4.074], "birefringence": 1.177, "reflectance_below_the_gap": 0.325, "electronic_polarisability_Å3_per_formula_unit": 15.8, "electronic_permittivity_tensor": [[15.0, 0, 0.06], [0, 16.6, 0], [0.06, 0, 8.39]], "born_charges_e": [{"site": "Sb1", "mean": 4.76, "tensor": [[4.64, 0, -0.82], [0, 7.59, 0], [-0.43, 0, 2.06]]}, {"site": "Sb2", "mean": 4.79, "tensor": [[4.64, 0, 0.6], [0, 7.4, 0], [0.34, 0, 2.32]]}, {"site": "Se1", "mean": -2.75, "tensor": [[-3.2, 0, 0.28], [0, -3.84, 0], [-0.31, 0, -1.22]]}, {"site": "Se2", "mean": -2.88, "tensor": [[-3.05, 0, 0.13], [0, -4.34, 0], [0.63, 0, -1.24]]}, {"site": "Se3", "mean": -1.85, "tensor": [[-1.39, 0, 1.59], [0, -3.4, 0], [0.43, 0, -0.76]]}, {"site": "Se4", "mean": -2.07, "tensor": [[-1.65, 0, -1.78], [0, -3.41, 0], [-0.66, 0, -1.16]]}]}, "ground_state": {"method": "r²SCAN+rVV10", "program": "dft", "energy_above_hull_meV_per_atom": 0, "magnetic_order": "none"}, "notes_on_the_results": {"notes": ["The field's first k-mesh was too coarse, so HSE06's response is from a finer one.", "Light that passes straight through the layers has indices of 3.867 and 4.074, which differ by 0.207.", "Where the gap without exact exchange is narrow or closed, as it is here, HSE06's electronic permittivity can be far off.", "The remaining notes are on the crystal's structure and ground state.", "Learned potentials relaxed some other structures of this formula and put them higher, and DFT didn't calculate them, so one may still be lower."]}, "run_times": {"this_property": ["HSE06 single point (12 atoms, 36 k-points): 48 s on 16 vCPUs (AMD EPYC).", "HSE06 DFPT permittivity and Born charges with their ground state (12 atoms, 36 k-points): 24 min on 32 vCPUs (AMD EPYC).", "r²SCAN DFPT permittivity and Born charges with their ground state (12 atoms, 36 k-points): 2.8 min on 16 vCPUs (AMD EPYC).", "r²SCAN DFPT permittivity and Born charges with their ground state (12 atoms, 81 k-points, 375-point k-mesh for the density and further k-points of its own for the field's response): 11 s on one H100 GPU.", "HSE06 DFPT permittivity and Born charges with their ground state (12 atoms, 108 k-points, further k-points of its own for the field's response): 6.1 min on 32 vCPUs (AMD EPYC).", "Together these used 17 vCPU-hours and 11 s of an H100."]}}